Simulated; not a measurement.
{"formula": "Sr2BeGe2O7", "space_group": "P-42_1m", "property": "relaxed structure and formation energy", "method": {"name": "r²SCAN", "program": "dft", "known_error": "On oxides and halides in our tests, it missed measured formation enthalpies by 0.07 eV per atom and volumes by 1% on average. Its competing phases and elements may have used any of our builds. Put on one zero, their energies agreed within 0.13 meV per atom in nine of ten, but about one magnetic run in fifty ended in another state."}, "notes": ["A learned potential took the relaxation's first steps, and DFT finished it. No distortion of lower symmetry was looked for, except any that an order of spins or orbitals brings, so the crystal may be unstable against one.", "The hull is built from a list of measured and predicted phases of these elements, in the same method. Most of those were relaxed by a learned potential and then loosely by DFT, which in a few left the potential's cell as it was.", "A label such as O1 counts that element's sites, in the structure's order.", "The formation energy is relative to fcc Sr (ferromagnetic in r²SCAN, unlike the real metal; the moments lower that metal by about 8 meV per Sr atom), hcp Be, diamond Ge and O₂ molecules.", "Our list of phases has no other structure of this formula, so none was compared.", "The gap in r²SCAN is typically 20 to 30% too narrow, by our tests."], "structure": {"cell": {"a": 7.732, "c": 5.377}, "sites": [["Sr", "4e", 0.1643, 0.6643, 0.4884], ["Be", "2a", 0, 0, 0], ["Ge", "4e", 0.3501, 0.8501, 0.0285], ["O", "2c", 0, 0.5, 0.8323], ["O", "4e", 0.3615, 0.8615, 0.7089], ["O", "8f", 0.0849, 0.157, 0.8261]], "relaxed_in": "r²SCAN", "before_relaxation": {"source": "a guess, made by putting other elements into another crystal's structure, and relaxing or resizing it with learned potentials", "space_group": "P-42_1m", "cell": {"a": 7.725, "c": 5.383}, "sites": [["Sr", "4e", 0.1639, 0.6639, 0.489], ["Be", "2a", 0, 0, 0], ["Ge", "4e", 0.3496, 0.8496, 0.0285], ["O", "2c", 0, 0.5, 0.8331], ["O", "4e", 0.3606, 0.8606, 0.7093], ["O", "8f", 0.0852, 0.1566, 0.8253]]}}, "values": {"formation_energy_eV_per_atom": -2.606, "energy_above_hull_meV_per_atom": 0, "cohesive_energy_eV_per_atom": 5.53, "band_gap_eV": 4.44, "gap_is_direct": false, "least_direct_gap_eV": 4.64, "density_g_per_cm3": 4.56, "volume_Å3_per_atom": 13.39, "magnetic_order": "none", "dimensions_of_bonding": 3, "is_polar": false, "nearest_neighbours_Å": {"Be–O": 1.67, "Ge–O": 1.72, "Sr–O": 2.46}, "neighbours": {"Sr": "8 O (6 at 2.46 to 2.58 and 2 at 2.99 Å) [distorted SrO₈ square antiprism]", "Be": "4 O at 1.67 Å [BeO₄ tetrahedron]", "Ge": "4 O (1 at 1.72, 2 at 1.76 and 1 at 1.80 Å) [GeO₄ tetrahedron, angles 100 to 118°]", "O1": "2 Ge at 1.80 Å (131° apart) and 2 Sr at 2.58 Å", "O2": "1 Ge at 1.72 Å and 3 Sr (1 at 2.46 and 2 at 2.58 Å)", "O3": "1 Be at 1.67 Å, 1 Ge at 1.76 Å and 2 Sr at 2.57 and 2.99 Å"}, "shortest_distances_of_other_pairs_Å": {"Be–Ge": 2.95, "Sr–Ge": 3.2, "Ge–Ge": 3.28, "Sr–Sr": 3.59, "Sr–Be": 3.9}, "lowest_mixture_of_other_formulas": [{"formula": "SrGeO3", "space_group": "P-1", "share_of_atoms": 0.833, "formation_energy_eV_per_atom": -2.521, "structure_is_from": "the Materials Project"}, {"formula": "BeO", "space_group": "P6_3mc", "share_of_atoms": 0.167, "formation_energy_eV_per_atom": -2.978, "structure_is_from": "the Materials Project"}], "energy_above_that_mixture_meV_per_atom": -8}, "notes_on_the_results": {"notes": ["Through its 8 O, Sr shares a face with 1 Sr, edges with 4 Sr and 3 Ge, and corners with 4 Be and 3 Ge. Through its 4 O, Be shares corners with 8 Sr and 4 Ge. Through its 4 O, Ge shares edges with 3 Sr, and corners with 3 Sr, 2 Be and 1 Ge (Ge–O–Ge 131°).", "The relaxed crystal is itself among the listed phases, one built by analogy with a form of Sr₂ZnGe₂O₇.", "No moments survive from a start with parallel spins.", "The band gap is indirect, from a point near k = (0.27, 0.27, 0.47) to Γ. The least direct gap lies at Γ. Here k is in the reciprocal axes of the conventional cell."]}, "run_times": {"relaxation_and_ground_state": ["The learned potential PET-MAD, first guess at the structure, which DFT may not use (24 atoms): 12 s on 4 vCPUs (Intel Xeon).", "r²SCAN single point, 2 runs (24 atoms): 30 s (45 k-points, spin-polarised) and 33 s (175 k-points) on 4 vCPUs (AMD EPYC).", "r²SCAN relaxation (24 atoms, 45 k-points, 4 steps): 9 s on 16 vCPUs (AMD EPYC).", "r²SCAN single point with band energies (24 atoms, 45 k-points, bands at 39 k-points): 13 s on 16 vCPUs (AMD EPYC).", "r²SCAN single point with band energies, 2 runs (24 atoms, 45 k-points): 23 s (bands at 11 k-points) and 27 s (bands at 14 k-points) on 4 vCPUs (Intel Xeon).", "Together these used 14 vCPU-minutes."]}}